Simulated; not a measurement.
{"formula": "Pt2Ga", "space_group": "Pnma", "property": "Bader charges", "method": {"name": "r²SCAN, with Bader's analysis of the density", "program": "our DFT code", "known_error": "In our tests on over 100 crystals, our DFT code's and VASP's mean charges of an element differed by 0.01 e in the median, and by about 0.3 e at most, in perchlorates, where our DFT code's match a calculation with all the electrons."}, "notes": ["Sites are numbered by element in the order of the structure's list, and are given only where an element's atoms differ by 0.05 e or more.", "A Bader charge is not an oxidation state: in a salt it's usually smaller, and in an alloy it also counts how the atoms share the space.", "Our own script averages the atoms' charges, and gives any maximum of the density on a bond between two like atoms of a non-metal or metalloid to those atoms.", "Electrons between the atoms, as in an electride, count as an atom's unless the density has a maximum there.", "The values leave out spin–orbit coupling."], "values": {"mean_charges_e": {"Pt": -0.48, "Ga": 0.95}, "charges_of_unlike_sites_e": {"Pt1": -0.45, "Pt2": -0.51}, "mean_basin_volumes_Å3": {"Pt": 17.4, "Ga": 9.9}}, "structure": {"cell": {"a": 5.524, "b": 4.076, "c": 7.936}, "sites": [["Pt", "4c", 0.0432, 0.25, 0.2056], ["Pt", "4c", 0.1577, 0.25, 0.5701], ["Ga", "4c", 0.1981, 0.25, 0.8951]], "relaxed_in": "r²SCAN", "starting_structure": "a calculated one from the Alexandria database"}, "ground_state": {"method": "r²SCAN", "program": "our DFT code", "energy_above_hull_meV_per_atom": 0, "magnetic_order": "none"}, "run_times": {"this_property": ["Our DFT code, r²SCAN single point with Bader charges (12 atoms, 490 k-points): 98 s on 4 vCPUs (Intel Xeon)."]}}